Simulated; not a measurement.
{"property": "core-level binding energies and their shifts (XPS)", "surface": "Mo(110), with half a layer of O in threefold hollows (2×1)", "species": "SF6 (sulfur hexafluoride), after a reaction on the surface. It is split into F3S (bonded to the surface's O) and 3 × F (bonded to the surface's Mo). Within the adsorbate 3 S–F bonds opened.", "series": ["Core levels of the products of the adsorption of fluorinating gases on Mo(110), with half a layer of O in threefold hollows (2×1), changing the gas", "Core levels of the products of the adsorption of the compounds MF6 on Mo(110), with half a layer of O in threefold hollows (2×1), changing the central atom M", "Core levels of the products of the adsorption of SF6 on metals with adsorbed O, changing the metal, with its usual cover of O", "Core levels of the products of the adsorption of SF6 on the metals, nitrides and oxides that meet in selective deposition, changing the surface"], "slab": "The slab was cut from the bulk crystal, with 4 atomic layers. The lowest 2 are held at the bulk's places. Here its cell has 64 Mo, 8 O, S and 6 F in all, on 1.12 nm², which makes 0.89 of the added species per nm². The pattern of O is borrowed from W(110).", "definition": "A binding energy is the energy that takes one electron out of that atom's core shell, with the other electrons relaxed and the nuclei held, as in the main line of an X-ray photoelectron spectrum (XPS). It counts from the Fermi level. For a shift from a gas, the clean face's work function is added. A shift is this line less the other, so that a positive one is a higher binding energy. Its initial-state part is the change in the depth of the shell's Kohn–Sham level without a hole, and its final-state part is the rest, which is negative where the hole is better screened. Satellites, multiplets and vibrations are left out.", "method": "Plane-wave PAW DFT in VASP 6.6.1, in r²SCAN, RPBE and PBEsol, all on that one structure, with a cutoff of 450 eV, real-space projectors, Gaussian smearing of 0.15 eV, a Γ-centred 3×3 mesh, and the Coulomb kernel cut off across the vacuum. The PAW files are Mo_sv, O, S_GW and F. Each energy is the difference of two self-consistent total energies, with and without the hole (ΔSCF). The hole is spherical and has no spin, and the rest of the core is frozen. The runs have no spin. The electron goes to the Fermi level. Our own classical correction, for a charge and its mirror image with the calculated dipole, takes out the repulsion of the hole's periodic images. Charges are Bader's, from critic2, and count the hole's own. They're only a rough guide to a shift, since a hole makes its atom's basin swell, and the border between two atoms of one element moves easily. So a species' gain of Bader electrons overstates what the hole draws from the slab, most of all where its atom is bonded to the surface. A bond here is a distance within about 0.4 Å of the sum of two covalent radii.", "scale": "The calculation gives only differences, so each functional is made to match one measured line of each element, which no shift depends on: S 2p3/2 at 170.2 eV in H2S gas (as given by Jolly, 1980); F 1s at 694.31 eV in HF gas (as given by Beach, 1985); Mo 3d5/2 at 227.9 eV from the Fermi level in molybdenum (as given by the X-Ray Data Booklet); O 1s at 539.9 eV in H2O gas (as given by Ozaki et al., 2016).", "known_errors": "Our lab check was on faces of metals, clean and with atoms or small molecules. r²SCAN missed 19 measured shifts of the substrate's own top atoms by 0.07 eV on average, or 20% of their mean size (RPBE by 0.06 eV and PBEsol by 0.06 eV), and by 0.1 at most, and had the right sign in 15 of the 15 of 0.2 eV or more. It missed 34 binding energies by 0.20 eV on average, or 0.05% (RPBE by 0.26 eV and PBEsol by 0.27 eV), and by 0.7 at most. In a change of those from one species or surface to another it missed by 0.29 eV, or 23% of the changes' mean size. That met our own marks. It had no case like this one, with such a species on this sort of substrate, so these values' errors may be larger. On the molecules by which we chose the PAW files, r²SCAN's shifts differed on average from those of all-electron PySCF, whose whole core relaxes, by 0.29 eV for S (6%; 6 molecules; 0.05 eV in the final-state part alone), 0.03 eV for F (3%; 8 molecules; 0.01 eV in the final-state part alone), 0.17 eV for Mo (3%; 4 molecules; 0.04 eV in the final-state part alone) and 0.03 eV for O (2%; 8 molecules; 0.05 eV in the final-state part alone). In tests on Al, Cu or Ru, a line moved by 0.02 eV on average and 0.07 at most with the holes twice as far apart, at the same coverage (6 holes, in PBEsol); by 0.01 eV on average and 0.02 at most with a finer k-mesh (6 holes, in PBEsol); by 0.04 eV on average and 0.14 at most with a cutoff of 600 eV and exact projectors (6 holes, in r²SCAN). At the top of a tall species the holes' distance moved one by 0.11 eV. No thicker slab of a metal was tested. No shift of a surface species from a free molecule was checked against measurements, and such a one also has the error of the face's vacuum level. The lines are for this coverage, and include the field of the species in the other cells. In three PBEsol tests outside metals, a quarter of the coverage moved a line by 0.14 to 0.37 eV, or 14 to 27% of the species' change to the vacuum level. A line also depends on its structure: bonds 0.02 Å shorter moved one molecule's Hf 4f by 0.22 eV.", "substrate": {"about": "Its own lines are of a hole in a supercell of 64 atoms of the bulk crystal, at the slab's calculated lattice. The scales' crystals have lattices of their own, so even a pure metal's line can differ a little from the one that sets its scale.", "binding_energy_eV": {"Mo 3d5/2": {"r²SCAN": 227.9, "RPBE": 227.9, "PBEsol": 227.9}}, "clean_face's_work_function_eV": {"r²SCAN": 5.09, "RPBE": 4.9, "PBEsol": 5.16}, "work_function_with_the_species_in_r²SCAN_eV": 5.15}, "lines": [{"line": "S 2p3/2", "atom": "S1", "which_is": "S in F3S, bonded to 3 F, and to O of the surface", "atoms_like_it_with_itself": 1, "bond_lengths_ang": {"F": [1.55, 1.55, 1.63], "surface O": [1.9]}, "height_over_the_clean_face's_outermost_heavy_atom_ang": 2.0, "binding_energy_eV": {"r²SCAN": 168.21, "RPBE": 167.93, "PBEsol": 167.92}, "shifts": [{"from": "free SF6's S bonded to 6 F", "eV": {"r²SCAN": -6.78, "RPBE": -6.73, "PBEsol": -6.5}, "initial-state_part_in_r²SCAN_eV": -2.6, "final-state_part_in_r²SCAN_eV": -4.18}], "in_r²SCAN": {"bader_charge_without_and_with_the_hole_e": [2.52, 1.8], "species'_gain_of_bader_electrons_with_the_hole": 1.13, "correction_for_the_hole's_images_already_included_eV": 0.0}}, {"line": "F 1s", "atom": "F2", "which_is": "F, bonded to 3 Mo of the surface", "atoms_like_it_with_itself": 1, "bond_lengths_ang": {"surface Mo": [2.09, 2.24, 2.37]}, "height_over_the_clean_face's_outermost_heavy_atom_ang": 0.3, "binding_energy_eV": {"r²SCAN": 684.52, "RPBE": 684.47, "PBEsol": 684.61}, "shifts": [{"from": "free SF6's F bonded to S", "eV": {"r²SCAN": -5.27, "RPBE": -5.21, "PBEsol": -5.03}, "initial-state_part_in_r²SCAN_eV": -1.12, "final-state_part_in_r²SCAN_eV": -4.15}], "in_r²SCAN": {"bader_charge_without_and_with_the_hole_e": [-0.71, -0.06], "species'_gain_of_bader_electrons_with_the_hole": 0.37, "correction_for_the_hole's_images_already_included_eV": 0.0}}, {"line": "F 1s", "atom": "F3", "which_is": "F, bonded to 2 Mo of the surface", "atoms_like_it_with_itself": 2, "bond_lengths_ang": {"surface Mo": [2.06, 2.15]}, "height_over_the_clean_face's_outermost_heavy_atom_ang": 0.5, "binding_energy_eV": {"r²SCAN": 683.97, "RPBE": 683.97, "PBEsol": 684.1}, "shifts": [{"from": "free SF6's F bonded to S", "eV": {"r²SCAN": -5.81, "RPBE": -5.71, "PBEsol": -5.54}, "initial-state_part_in_r²SCAN_eV": -1.73, "final-state_part_in_r²SCAN_eV": -4.08}], "in_r²SCAN": {"bader_charge_without_and_with_the_hole_e": [-0.69, -0.04], "species'_gain_of_bader_electrons_with_the_hole": 0.39, "range_of_the_like_atoms'_initial-state_shifts_from_this_one_eV": [0.0, 0.19], "correction_for_the_hole's_images_already_included_eV": -0.01}}, {"line": "F 1s", "atom": "F4", "which_is": "F in F3S, bonded to S", "atoms_like_it_with_itself": 1, "bond_lengths_ang": {"S": [1.63]}, "height_over_the_clean_face's_outermost_heavy_atom_ang": 3.6, "binding_energy_eV": {"r²SCAN": 686.31, "RPBE": 686.22, "PBEsol": 686.26}, "shifts": [{"from": "free SF6's F bonded to S", "eV": {"r²SCAN": -3.47, "RPBE": -3.47, "PBEsol": -3.38}, "initial-state_part_in_r²SCAN_eV": -0.36, "final-state_part_in_r²SCAN_eV": -3.11}], "in_r²SCAN": {"bader_charge_without_and_with_the_hole_e": [-0.65, 0.02], "species'_gain_of_bader_electrons_with_the_hole": 0.75, "correction_for_the_hole's_images_already_included_eV": -0.14}}, {"line": "F 1s", "atom": "F5", "which_is": "F in F3S, bonded to S", "atoms_like_it_with_itself": 2, "bond_lengths_ang": {"S": [1.55]}, "height_over_the_clean_face's_outermost_heavy_atom_ang": 2.3, "binding_energy_eV": {"r²SCAN": 687.35, "RPBE": 687.16, "PBEsol": 687.22}, "shifts": [{"from": "free SF6's F bonded to S", "eV": {"r²SCAN": -2.44, "RPBE": -2.53, "PBEsol": -2.42}, "initial-state_part_in_r²SCAN_eV": 1.1, "final-state_part_in_r²SCAN_eV": -3.54}], "in_r²SCAN": {"bader_charge_without_and_with_the_hole_e": [-0.66, 0.0], "species'_gain_of_bader_electrons_with_the_hole": 0.81, "range_of_the_like_atoms'_initial-state_shifts_from_this_one_eV": [0.0, 0.05], "correction_for_the_hole's_images_already_included_eV": -0.02}}, {"line": "Mo 3d5/2", "atom": "Mo6", "which_is": "surface Mo bonded to O and 10 Mo, and to F of the species", "atoms_like_it_with_itself": 4, "bond_lengths_ang": {"O": [2.03], "Mo": "2.49 to 3.18", "species F": [2.09]}, "height_over_the_clean_face's_outermost_heavy_atom_ang": -1.1, "binding_energy_eV": {"r²SCAN": 228.33, "RPBE": 228.28, "PBEsol": 228.28}, "shifts": [{"from": "the substrate's own line", "eV": {"r²SCAN": 0.44, "RPBE": 0.38, "PBEsol": 0.38}, "initial-state_part_in_r²SCAN_eV": 0.49, "final-state_part_in_r²SCAN_eV": -0.05}], "in_r²SCAN": {"bader_charge_without_and_with_the_hole_e": [0.66, 0.21], "range_of_the_like_atoms'_initial-state_shifts_from_this_one_eV": [-0.18, 0.09], "correction_for_the_hole's_images_already_included_eV": 0.0}}, {"line": "O 1s", "atom": "O7", "which_is": "surface O bonded to 3 Mo, and to S of the species", "atoms_like_it_with_itself": 1, "bond_lengths_ang": {"Mo": [2.09, 2.18, 2.18], "species S": [1.9]}, "height_over_the_clean_face's_outermost_heavy_atom_ang": 0.2, "binding_energy_eV": {"r²SCAN": 531.21, "RPBE": 531.21, "PBEsol": 531.44}, "in_r²SCAN": {"bader_charge_without_and_with_the_hole_e": [-1.11, -0.74], "correction_for_the_hole's_images_already_included_eV": -0.01}}, {"line": "Mo 3d5/2", "atom": "Mo8", "which_is": "surface Mo bonded to 2 O and 10 Mo, and to F of the species", "atoms_like_it_with_itself": 3, "bond_lengths_ang": {"O": [2.01, 2.08], "Mo": "2.62 to 3.21", "species F": [2.15]}, "height_over_the_clean_face's_outermost_heavy_atom_ang": -1.1, "binding_energy_eV": {"r²SCAN": 228.46, "RPBE": 228.42, "PBEsol": 228.42}, "shifts": [{"from": "the substrate's own line", "eV": {"r²SCAN": 0.57, "RPBE": 0.52, "PBEsol": 0.52}, "initial-state_part_in_r²SCAN_eV": 0.66, "final-state_part_in_r²SCAN_eV": -0.09}], "in_r²SCAN": {"bader_charge_without_and_with_the_hole_e": [0.86, 0.39], "range_of_the_like_atoms'_initial-state_shifts_from_this_one_eV": [-0.08, 0.02], "correction_for_the_hole's_images_already_included_eV": 0.0}}], "agreement_of_the_functionals": {"shifts_whose_sign_they_agree_on": 7, "shifts_whose_sign_they_disagree_on": 0, "their_mean_span": "0.16 eV, or 4% of the shifts' mean size"}, "clean_face's_top_atoms'_binding_energies_in_r²SCAN_eV": ["O bonded to 3 Mo, 0.0 Å deep: 530.12", "Mo bonded to 2 O and 10 Mo, 1.1 Å deep: 228.29", "Mo bonded to O and 10 Mo, 1.2 Å deep: 228.05", "Mo bonded to 14 Mo, 3.4 Å deep: 228.01"], "structure": {"about": "In Å, with z along the outward normal. The atoms with lines are numbered, and the rest of the species and the slab's nearest atoms follow.", "cell_ang": [[10.891, 0.0, 0.0], [-3.63, 10.268, 0.0], [0.0, 0.0, 22.0]], "atoms": ["S1 0.00 0.00 0.00", "F2 3.24 -2.33 -1.70", "F3 -2.25 -2.89 -1.48", "F4 0.28 -0.19 1.59", "F5 -0.67 1.37 0.28", "Mo6 2.62 1.89 -3.09", "O7 -0.49 0.24 -1.82", "Mo8 -3.62 -3.22 -3.10", "F -1.24 -0.93 0.11", "F 1.37 2.34 -1.48", "O -5.03 -2.29 -2.00", "O 4.05 2.82 -1.99", "Mo -1.00 -3.20 -3.08", "O -4.12 -4.91 -2.00", "Mo 4.48 -3.21 -3.15", "Mo 0.83 -0.65 -3.16", "Mo -0.01 1.95 -3.08", "Mo -1.97 -0.47 -3.24", "Mo 1.76 -3.19 -3.14", "Mo 3.44 -0.47 -3.16", "O 0.42 -2.24 -1.96", "Mo -4.54 -0.67 -3.14", "Mo 1.77 0.67 -5.38", "Mo -2.74 -1.93 -5.36", "Mo -4.57 -4.49 -5.35", "Mo 3.61 3.22 -5.32", "Mo -2.73 -5.84 -3.14", "O -1.46 2.88 -1.99", "Mo 5.46 1.91 -3.13", "Mo 1.68 4.69 -3.21", "O -5.92 0.28 -2.01", "Mo -1.85 -4.47 -5.37", "Mo 0.89 3.22 -5.36", "Mo -5.46 -1.92 -5.32"]}, "run_times": ["the ground state of a slab in VASP, in PBEsol and then RPBE and then r²SCAN (79 atoms): 2,068 s on 16 vCPUs (AMD EPYC).", "a core hole of a slab in VASP, in PBEsol and then RPBE and then r²SCAN, 8 runs (79 atoms): 2,523 to 4,946 s each on 16 vCPUs (AMD EPYC, Intel Xeon)."]}